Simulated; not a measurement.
{"title": "First ligand exchange, on chlorinated α-Al₂O₃(0001), with 5.1 terminal Cl and 5.1 bridging OH per nm²: AlCl₃ monomer binds at O–H and loses Cl as HCl", "sort": "first ligand exchange", "process": "Steps of this sort occur in a precursor's half-cycle of atomic layer deposition. These molecules and this surface are one of many combinations that were calculated for comparison, and need not be a working process.", "equation": "O–H* + AlCl₃ → O–AlCl₂* + HCl", "notation": "A star marks what is bound to the surface. AlCl₃ arrives as a monomer. Such compounds can form dimers or chains, and the energies leave out what it takes to part those.", "surface": "chlorinated α-Al₂O₃(0001), with 5.1 terminal Cl and 5.1 bridging OH per nm²", "molecules": ["AlCl₃, aluminium trichloride", "HCl, hydrogen chloride"], "series": [{"series": "on several surfaces: AlCl₃ monomer binds at X–H and loses Cl as HCl", "what_changes": "the surface", "here": "chlorinated α-Al₂O₃(0001), with 5.1 terminal Cl and 5.1 bridging OH per nm²"}, {"series": "on chlorinated α-Al₂O₃(0001), with 5.1 terminal Cl and 5.1 bridging OH per nm²: MCl₃ binds at O–H and loses Cl as HCl", "what_changes": "the central atom M", "here": "Al (monomer)"}, {"series": "on chlorinated α-Al₂O₃(0001), with 5.1 terminal Cl and 5.1 bridging OH per nm²: AlL₃ binds at O–H and loses L as HL", "what_changes": "the ligand L", "here": "Cl (monomer)"}], "method": {"slab": "The slab was cut from the bulk crystal, with 4 Al–O₃–Al layers, of which the lowest is held. One HCl was split at each outer Al. Its back has the same ending, which is held too. The cell has r²SCAN+rVV10's own lattice constants. For this record DFT relaxed all but the 49 held atoms of the slab's 168 (Al₅₆H₁₄O₈₄Cl₁₄), in a periodic cell of 12.58 by 12.58 Å at 120° (1.37 nm²) that is 27.5 Å high. Any DFT that went into making the slab beforehand, as for its lattice constants, was done in our DFT code, another plane-wave PAW code.", "dft": "Plane-wave PAW DFT in VASP 6.6.1, with a cutoff of 500 eV, the Γ point alone, Gaussian smearing of 0.01 eV and a dipole correction. Each gas is one molecule in a box, at the same cutoff. The PAW datasets are VASP's Al, Cl_h, H_GW and O_GW_new, whose projectors are applied in real space on slabs. Structures were converged on r²SCAN+rVV10's own forces, to 0.03 eV/Å unless a doubt says otherwise, by our optimiser, in which a learned potential only chooses the next point. Each energy is then a single point from a fresh start, with its total moment held at a whole number. Where a closed shell on a slab had orbitals that polarise easily, or a narrow gap, a start with opposed moments was tried too, and a triplet if that won, if the gap was narrow or, in r²SCAN+rVV10, if one atom had filled and empty levels close together. A molecule with a small gap was tried at other total moments. Other methods began from r²SCAN+rVV10's moments, and on a slab kept an open shell's total. The lowest state is given, and that search can miss a lower one. The values in HSE06-D3(BJ), rev-vdW-DF2 and RPBE are such single points on r²SCAN+rVV10's structures, and not those methods' own minima or saddles. RPBE has no dispersion term, so can put a state that dispersion binds, as it does a large adsorbed molecule, far too high. Short launches in RPBE start each run, seed its spins, and print the charges of r²SCAN+rVV10's orbitals, which they then hold still. Their energies and forces, of which VASP can warn, aren't used.", "search": "Paths were searched with the potential PET-MAD (PET-MAD-S 1.6, learned from r²SCAN without spin), with D3(BJ) added. From 12 choices of reacting atoms it relaxed 224 poses with the bonds half made, tried to climb from 34 of them to saddles, and drove the bonds from 20 other starts, and found 32 paths, repeats included. The choices were of these sorts: at an OH bonded to three Al, with that group's own hydrogen; at an O atom bonded to three Al, with the proton of a neighbour, an OH bonded to three Al; at an OH bonded to three Al, with that group's own hydrogen, from a start that also touches an O atom bonded to three Al. A second learned potential made 157 further searches for saddles and relaxed 200 poses of the adsorbed gas. The path that is given began as the second potential's proposal. 8 of the lowest paths were then tried in DFT. The record gives one that runs downhill from the gas if there is one, and otherwise the lowest, preferring those without side reactions. Each saddle has a negative curvature in DFT, and was followed down on both sides. A lower path, or another reaction altogether, may exist. Any barrier between the gas and the path's start wasn't searched for in DFT.", "zero_point_terms": "They are harmonic, from the vibrations of 12 atoms at and around the reacting bonds, with all the others held. Each is for r²SCAN+rVV10's own states, and needn't suit a method whose value is between others. DFT's are from central differences of 0.03 Å, which soften the turning of an X–H, so that a free H₂'s or HF's reads up to about 200i cm⁻¹. "}, "known_errors": ["This sort of step missed our check against measurements. Against 4 measured apparent activation energies, of silanes with silica's OH and of water with Al–CH₃, with zero-point terms added, r²SCAN+rVV10 was off by 0.27 eV on average (31% of their mean size), and too low in 2. On the same structures the error was 0.26 eV (30%) in HSE06-D3(BJ), 0.28 eV (33%) in rev-vdW-DF2, 0.48 eV (56%) in RPBE. Of 5 differences over 0.3 eV between those cases, r²SCAN+rVV10 had the right sign in 3, and was off by 0.45 eV (55%) on average. One reference was measured in supercritical CO₂, and one is our slope through two measured rates. No barrier of a metal precursor, or on a nitride, was checked. As a rough test of energies, one molecule's ligand exchanges in r²SCAN+rVV10 released this share of a whole cycle's measured heat, which includes the film's condensation: 72% for Al₂O₃. These checks, and any counts of repeated searches, are from calculations in our DFT code, another code. On our DFT code's structures for 81 cases, VASP's barriers and energies differed from that code's by a mean 0.016 eV in r²SCAN+rVV10 (1.4% of their mean size), by 0.009 eV or less in HSE06-D3(BJ) and RPBE (under 1%), and by 0.031 eV in rev-vdW-DF2 (3%). In the 38 quickest of 64 cases that were repeated whole, r²SCAN+rVV10's values differed by a median 0.013 eV (1%). But three of those searches ended with another path or site, and had values up to fourfold, or 1.5 eV, apart.", "In 97 random steps of this kind, searched with one potential, a second search with twice the tries found a path more than 0.1 eV lower, or one with no barrier, in 16, where barriers averaged 0.9 eV. Three slower ones hadn't ended, and neither search can find a mechanism that wasn't among its routes.", "In our DFT code, a finer k-mesh moved barriers and reaction energies by under 0.01 eV on average (under 1%), and by 0.17 eV at most.", "Energies are electronic ones, extrapolated to no smearing, with no zero-point, thermal or entropy terms and no spin–orbit coupling. They hold for this slab and coverage, and the slab's size wasn't varied for this case."], "doubts": ["Some of these results are doubtful; see the notes after them."], "reacting_bonds": {"site_and_mechanism": "at an OH bonded to three Al, with that group's own hydrogen, from a start that also touches an O atom bonded to three Al", "bonds_to_form": ["H158–Cl171", "Al169–O141"], "bonds_to_break": ["O141–H158"], "pairs_that_the_search_drew_together": ["Al169–O128"], "bonds_free_to_break_or_stay": ["Al169–Cl171"]}, "outcome": "Two saddles were found on the path.", "values": [{"quantity": "barrier", "definition": "The energy of saddle 1 less that of the adsorbed complex. It's the path's largest rise from a minimum to a later saddle. The path itself starts 1.23 eV above the latter, and no barrier between those two was calculated. In RPBE, another of the path's saddles or minima gives a larger value, which is the one given.", "eV": {"r²SCAN+rVV10": 1.71, "HSE06-D3(BJ)": 1.64, "rev-vdW-DF2": 1.61, "RPBE": 2.53}, "agreement": "The slab's 3 methods with dispersion span 0.10 eV, or 6% of r²SCAN+rVV10's value.", "zero_point_term_to_add_eV": {"r²SCAN+rVV10": -0.04}}, {"quantity": "saddle's energy from the gas", "definition": "The energy of saddle 1 less that of the reactants apart. It's negative where the saddle lies below the gas's level. In RPBE, another of the path's saddles or minima gives a larger value, which is the one given.", "eV": {"r²SCAN+rVV10": 0.97, "HSE06-D3(BJ)": 0.79, "rev-vdW-DF2": 0.95, "RPBE": 3.17}, "agreement": "The slab's 3 methods with dispersion agree on the sign, and span 0.18 eV, or 19% of r²SCAN+rVV10's value. RPBE, without dispersion, has the same sign as r²SCAN+rVV10.", "zero_point_term_to_add_eV": {"r²SCAN+rVV10": -0.01}}, {"quantity": "reverse barrier", "definition": "The energy of saddle 1 less that of the path's end. It's the largest such rise on the way back from the path's end. In RPBE, another of the path's saddles or minima gives a larger value, which is the one given.", "eV": {"r²SCAN+rVV10": 1.29, "HSE06-D3(BJ)": 1.31, "rev-vdW-DF2": 1.32, "RPBE": 1.78}, "agreement": "The slab's 3 methods with dispersion span 0.03 eV, or 2% of r²SCAN+rVV10's value.", "zero_point_term_to_add_eV": {"r²SCAN+rVV10": 0.1}}, {"quantity": "largest rise", "definition": "Each method's own largest rise from one state to a later one, between the reactants and the products, among the states that it calculated. In r²SCAN+rVV10 it's from the adsorbed complex to saddle 1.", "eV": {"r²SCAN+rVV10": 1.71, "HSE06-D3(BJ)": 1.64, "rev-vdW-DF2": 1.61, "RPBE": 3.17}, "agreement": "The slab's 3 methods with dispersion span 0.10 eV, or 6% of r²SCAN+rVV10's value.", "zero_point_term_to_add_eV": {"r²SCAN+rVV10": -0.04}}, {"quantity": "adsorption energy", "definition": "The energy of the adsorbed complex less that of the reactants apart. It's negative where the gas binds, before it reacts. Places near the reacting sites were searched, and DFT also began from the lowest pose of a separate search over the whole face.", "eV": {"r²SCAN+rVV10": -0.75, "HSE06-D3(BJ)": -0.86, "rev-vdW-DF2": -0.66, "RPBE": 0.65}, "agreement": "The slab's 3 methods with dispersion agree on the sign, and span 0.20 eV, or 27% of r²SCAN+rVV10's value. RPBE, without dispersion, has the opposite sign to r²SCAN+rVV10.", "zero_point_term_to_add_eV": {"r²SCAN+rVV10": 0.03}}, {"quantity": "reaction energy", "definition": "The energy of the products apart less that of the reactants apart. It's negative where the step releases energy. The surface after was relaxed from this path's end, and may not be in its lowest form.", "eV": {"r²SCAN+rVV10": -0.18, "HSE06-D3(BJ)": -0.35, "rev-vdW-DF2": -0.23, "RPBE": 1.38}, "agreement": "The slab's 3 methods with dispersion agree on the sign, and span 0.17 eV, or 94% of r²SCAN+rVV10's value. RPBE, without dispersion, has the opposite sign to r²SCAN+rVV10.", "zero_point_term_to_add_eV": {"r²SCAN+rVV10": -0.13}}, {"quantity": "reaction energy before anything leaves", "definition": "The energy of the path's end less that of the reactants apart.", "eV": {"r²SCAN+rVV10": -0.32, "HSE06-D3(BJ)": -0.52, "rev-vdW-DF2": -0.37, "RPBE": 1.39}, "agreement": "The slab's 3 methods with dispersion agree on the sign, and span 0.20 eV, or 62% of r²SCAN+rVV10's value. RPBE, without dispersion, has the opposite sign to r²SCAN+rVV10.", "zero_point_term_to_add_eV": {"r²SCAN+rVV10": -0.11}}, {"quantity": "desorption energy of what leaves", "definition": "The energy of the products apart less that of the path's end. It includes the surface's relaxation afterwards, and no barrier to it was searched for.", "eV": {"r²SCAN+rVV10": 0.14, "HSE06-D3(BJ)": 0.17, "rev-vdW-DF2": 0.14, "RPBE": -0.02}, "agreement": "The slab's 3 methods with dispersion agree on the sign, and span 0.03 eV, or 21% of r²SCAN+rVV10's value.", "zero_point_term_to_add_eV": {"r²SCAN+rVV10": -0.02}}], "rate_constants": {"about": "log₁₀ of rates in s⁻¹ over one saddle at one site, by harmonic transition-state theory. Each takes its method's energies, and r²SCAN+rVV10's quantum vibrations of the atoms that the zero-point terms cover, with those under 50 cm⁻¹ raised to that. The spread is that of the methods with dispersion. It isn't the whole error, since tunnelling, other paths, anharmonic motion and the other atoms' entropy are left out. None is given where a barrier is too low for the theory, or from a molecule that the method binds by under 3kT. They haven't been checked against measurements, and aren't rates of growth or etching.", "tables": [{"of": "From the gas over saddle 1. It's for a free site and an ideal gas at 1 Torr, and holds while adsorbed molecules mostly desorb again. None is given where they would mostly fill the site. In RPBE another saddle or minimum gives a larger rise, so there the step is probably slower.", "rates": [{"celsius": 100, "log10_per_second": {"r²SCAN+rVV10": -14.1, "HSE06-D3(BJ)": -11.6, "rev-vdW-DF2": -13.8, "RPBE": -42.4}, "spread_in_decades": 2.5}, {"celsius": 200, "log10_per_second": {"r²SCAN+rVV10": -11.2, "HSE06-D3(BJ)": -9.3, "rev-vdW-DF2": -11.0, "RPBE": -33.6}, "spread_in_decades": 1.9}, {"celsius": 300, "log10_per_second": {"r²SCAN+rVV10": -9.3, "HSE06-D3(BJ)": -7.7, "rev-vdW-DF2": -9.2, "RPBE": -27.8}, "spread_in_decades": 1.6}, {"celsius": 400, "log10_per_second": {"r²SCAN+rVV10": -8.0, "HSE06-D3(BJ)": -6.6, "rev-vdW-DF2": -7.9, "RPBE": -23.7}, "spread_in_decades": 1.4}]}, {"of": "From the adsorbed complex over saddle 1. The molecule can desorb instead, so this doesn't rank gases by how readily they react. In RPBE another saddle or minimum gives a larger rise, so there the step is probably slower.", "rates": [{"celsius": 100, "log10_per_second": {"r²SCAN+rVV10": -11.3, "HSE06-D3(BJ)": -10.4, "rev-vdW-DF2": -10.0, "RPBE": null}, "spread_in_decades": 1.3}, {"celsius": 200, "log10_per_second": {"r²SCAN+rVV10": -6.6, "HSE06-D3(BJ)": -5.8, "rev-vdW-DF2": -5.5, "RPBE": null}, "spread_in_decades": 1.1}, {"celsius": 300, "log10_per_second": {"r²SCAN+rVV10": -3.5, "HSE06-D3(BJ)": -2.9, "rev-vdW-DF2": -2.6, "RPBE": null}, "spread_in_decades": 0.9}, {"celsius": 400, "log10_per_second": {"r²SCAN+rVV10": -1.3, "HSE06-D3(BJ)": -0.8, "rev-vdW-DF2": -0.5, "RPBE": null}, "spread_in_decades": 0.8}]}, {"of": "Backwards from the path's end over saddle 1. The molecule can desorb instead, so this doesn't rank gases by how readily they react. In RPBE another saddle or minimum gives a larger rise, so there the step is probably slower.", "rates": [{"celsius": 100, "log10_per_second": {"r²SCAN+rVV10": -7.7, "HSE06-D3(BJ)": -8.0, "rev-vdW-DF2": -8.1, "RPBE": null}, "spread_in_decades": 0.4}, {"celsius": 200, "log10_per_second": {"r²SCAN+rVV10": null, "HSE06-D3(BJ)": -4.1, "rev-vdW-DF2": null, "RPBE": null}}]}]}, "notes": ["A separate search over sites and conformers found no product of this equation alone that lies more than 0.05 eV below this path's.", "HSE06-D3(BJ)'s exact exchange is on VASP's coarser grid (PRECFOCK = Fast). "], "states": {"about": "All of these are r²SCAN+rVV10's, unless a key names another method. An atom's number is its place in the cell, and a bonded neighbour is any atom within about 1.3 times the sum of the covalent radii, which at a saddle can be a mere contact. Energies count from the surface before the step, with any arriving gas far away. An imaginary wavenumber is from DFT's curvature along a direction that the optimiser's model gave, so its size is roughly a lower limit. Stiff vibrations are the harmonic ones above 1300 cm⁻¹, of the atoms around the reacting bonds alone. A slab's gap and edges are those of the whole thin slab at its k-points, surface states and underside included, so they aren't the material's own. Where a molecule has no bound empty level, its LUMO is a state of its box. The dipole is the whole cell's, and is positive where its positive end is on top. Bader's charges are from VASP's smooth valence density, in basins that critic2 found, and in tests lay up to 0.23 e from those of our DFT code (about 6% of Si's, and 10% of H's). ", "in_order": [{"state": "the surface before the step", "is": "a minimum", "lengths_Å": {"O141–H158": 0.97}, "stiff_vibrations_per_cm": [3601], "bonded_neighbours_Å": {"O128": "Al152 1.75, Al123 1.80, Al115 1.86", "O141": "H158 0.97, Al151 1.84, Al122 1.92, Al115 2.11", "H158": "O141 0.97"}, "bader_charges_e": {"O128": -1.65, "O141": -1.52, "H158": 0.66}, "gap_eV": {"r²SCAN+rVV10": 5.96, "HSE06-D3(BJ)": 6.88}, "band_edges_from_the_vacuum_eV": {"r²SCAN+rVV10": {"highest_filled": -8.77, "lowest_empty": -2.81}, "HSE06-D3(BJ)": {"highest_filled": -9.46, "lowest_empty": -2.58}}, "dipole_e_Å": -0.01}, {"state": "the arriving gas", "is": "a molecule of AlCl₃", "lengths_Å": {"Al169–Cl171": 2.06}, "bonded_neighbours_Å": {"Al169": "Cl172 2.06, Cl171 2.06, Cl170 2.06", "Cl171": "Al169 2.06"}, "bader_charges_e": {"Al169": 2.36, "Cl171": -0.79}, "homo_lumo_gap_eV": {"r²SCAN+rVV10": 6.52, "HSE06-D3(BJ)": 7.16}}, {"state": "the adsorbed complex", "is": "a minimum off the path, the lowest that was found with the gas whole, which may lie at another site", "energy_eV": -0.75, "lengths_Å": {"Al169–Cl171": 2.13, "Al169–Cl165": 2.31, "Cl171–H156": 2.16}, "stiff_vibrations_per_cm": [3318], "bonded_neighbours_Å": {"H156": "O142 0.99", "Cl165": "Al153 2.22, Al169 2.31", "Al169": "Cl172 2.07, Cl170 2.11, Cl171 2.13, Cl165 2.31", "Cl171": "Al169 2.13"}, "bader_charges_e": {"H156": 0.65, "Cl165": -0.82, "Al169": 2.38, "Cl171": -0.79, "sum over the atoms from the gas": 0.02}, "gap_eV": {"r²SCAN+rVV10": 5.74, "HSE06-D3(BJ)": 6.59}, "dipole_e_Å": 0.02, "other_bonds_since_the_reactants": "Cl165–Al169 formed"}, {"state": "the path's start", "is": "a minimum", "energy_eV": 0.49, "lengths_Å": {"H158–Cl171": 2.04, "Al169–O141": 3.31, "O141–H158": 0.97, "Al169–O128": 3.49, "Al169–Cl171": 2.22}, "other_bonds_since_the_reactants": "O137–Al169 and Al151–Cl171 formed, and Al115–O137 parted"}, {"state": "saddle 1", "is": "a saddle", "energy_eV": 0.97, "lengths_Å": {"H158–Cl171": 1.79, "Al169–O141": 2.76, "O141–H158": 1.01, "Al169–O128": 2.37, "Al169–Cl171": 2.23}, "angles_deg": {"O141–H158–Cl171": 164, "Al169–Cl171–H158": 71, "H158–O141–Al169": 57, "Cl171–Al169–O141": 67}, "stiff_vibrations_per_cm": [2831], "bonded_neighbours_Å": {"O128": "Al152 1.83, Al123 1.90, Al115 1.90, Al169 2.37", "O141": "H158 1.01, Al151 1.87, Al122 1.95, Al115 2.11", "H158": "O141 1.01", "Al169": "O137 1.94, O128 2.37, Cl172 2.11, Cl170 2.13, Cl171 2.23", "Cl171": "Al169 2.23, Al152 2.65"}, "bader_charges_e": {"O128": -1.67, "O141": -1.56, "H158": 0.62, "Al169": 2.41, "Cl171": -0.76}, "gap_eV": {"r²SCAN+rVV10": 5.12, "HSE06-D3(BJ)": 5.95}, "dipole_e_Å": -0.13, "other_bonds_since_the_reactants": "O137–Al169 and Al152–Cl171 formed"}, {"state": "intermediate 1", "is": "a minimum", "energy_eV": 0.55, "lengths_Å": {"H158–Cl171": 1.95, "Al169–O141": 2.1, "O141–H158": 1.01, "Al169–O128": 1.94, "Al169–Cl171": 2.32}, "other_bonds_since_the_reactants": "O137–Al169, Al151–Cl172, Al152–Cl171 and Al154–Cl170 formed"}, {"state": "saddle 2", "is": "a saddle", "energy_eV": 0.88, "lengths_Å": {"H158–Cl171": 1.43, "Al169–O141": 1.96, "O141–H158": 1.41, "Al169–O128": 1.93, "Al169–Cl171": 2.53}, "angles_deg": {"O141–H158–Cl171": 147, "Al169–Cl171–H158": 59, "H158–O141–Al169": 79, "Cl171–Al169–O141": 73}, "imaginary_wavenumber_per_cm": 552, "stiff_vibrations_per_cm": [1557], "bonded_neighbours_Å": {"O128": "Al152 1.85, Al169 1.93, Al123 1.97, Al115 2.01", "O141": "Al151 1.92, Al169 1.96, Al122 1.98, Al115 2.38", "H158": "Cl171 1.43", "Al169": "O137 1.87, O128 1.93, O141 1.96, Cl172 2.18, Cl170 2.21, Cl171 2.53", "Cl171": "H158 1.43, Al169 2.53, Al152 2.66"}, "bader_charges_e": {"O128": -1.68, "O141": -1.59, "H158": 0.45, "Al169": 2.46, "Cl171": -0.56}, "gap_eV": {"r²SCAN+rVV10": 5.38, "HSE06-D3(BJ)": 6.25}, "dipole_e_Å": 0.06, "other_bonds_since_the_reactants": "O137–Al169, Al151–Cl172, Al152–Cl171 and Al154–Cl170 formed"}, {"state": "the path's end", "is": "a minimum", "energy_eV": -0.32, "lengths_Å": {"H158–Cl171": 1.28, "Al169–O141": 1.92, "O141–H158": 5.32, "Al169–O128": 1.9, "Al169–Cl171": 5.18}, "stiff_vibrations_per_cm": [2906], "bonded_neighbours_Å": {"O128": "Al152 1.80, Al123 1.90, Al169 1.90, Al115 2.00", "O141": "Al122 1.89, Al169 1.92, Al151 1.96, Al115 2.06", "H158": "Cl171 1.28", "Al169": "O128 1.90, O137 1.90, O141 1.92, Cl172 2.15, Cl170 2.30, Cl164 2.58", "Cl171": "H158 1.28"}, "bader_charges_e": {"O128": -1.69, "O141": -1.68, "H158": 0.31, "Al169": 2.46, "Cl171": -0.31}, "gap_eV": {"r²SCAN+rVV10": 5.43, "HSE06-D3(BJ)": 6.32}, "dipole_e_Å": 0.0, "other_bonds_since_the_reactants": "O137–Al169, Al151–Cl172, Al154–Cl170 and Cl164–Al169 formed"}, {"state": "the surface after the step", "is": "a minimum", "lengths_Å": {"Al169–O141": 1.92, "Al169–O128": 1.89}, "bonded_neighbours_Å": {"O128": "Al152 1.80, Al169 1.89, Al123 1.90, Al115 2.00", "O141": "Al122 1.90, Al169 1.92, Al151 1.95, Al115 2.07", "Al169": "O128 1.89, O137 1.89, O141 1.92, Cl172 2.15, Cl170 2.30, Cl164 2.59"}, "bader_charges_e": {"O128": -1.69, "O141": -1.68, "Al169": 2.46}, "gap_eV": {"r²SCAN+rVV10": 5.46, "HSE06-D3(BJ)": 6.34}, "band_edges_from_the_vacuum_eV": {"r²SCAN+rVV10": {"highest_filled": -8.03, "lowest_empty": -2.57}, "HSE06-D3(BJ)": {"highest_filled": -8.69, "lowest_empty": -2.35}}, "dipole_e_Å": 0.17, "other_bonds_since_the_reactants": "O137–Al169, Al151–Cl172, Al154–Cl170 and Cl164–Al169 formed"}, {"state": "the leaving gas", "is": "a molecule of HCl", "lengths_Å": {"H158–Cl171": 1.28}, "stiff_vibrations_per_cm": [2972], "bonded_neighbours_Å": {"H158": "Cl171 1.28", "Cl171": "H158 1.28"}, "bader_charges_e": {"H158": 0.28, "Cl171": -0.28}, "homo_lumo_gap_eV": {"r²SCAN+rVV10": 7.8, "HSE06-D3(BJ)": 8.31}}]}, "structures": {"about": "Positions in Å of the reacting groups and the atoms that hold them, with the vacuum along +z. The slab is periodic in its plane, so two bonded atoms may be printed a cell apart. The minima and saddles are r²SCAN+rVV10's.", "the path's start": "Al115 0.91 9.70 13.90; Al122 2.79 7.68 14.28; Al123 -1.71 9.28 14.37; O128 -0.13 8.85 15.17; O137 0.65 11.56 15.83; O141 2.40 9.33 15.16; Al151 3.86 10.44 16.05; Al152 0.16 7.25 15.90; Al154 -1.05 12.19 16.07; H158 1.95 9.07 15.98; Cl164 0.17 6.85 17.94; Al169 1.00 11.09 17.59; Cl170 -0.74 10.07 18.20; Cl171 2.54 9.53 17.88; Cl172 1.74 12.81 18.52", "saddle 1": "Al115 0.89 9.78 14.01; Al122 2.78 7.68 14.29; Al123 -1.72 9.27 14.38; O128 -0.13 8.86 15.33; O137 0.56 11.30 15.51; O141 2.49 9.33 15.31; Al151 3.87 10.45 15.90; Al152 0.17 7.20 16.04; Al154 -1.01 12.18 16.00; H158 2.27 8.84 16.17; Cl164 -0.60 6.35 17.87; Al169 0.62 10.23 17.12; Cl170 -1.31 9.89 17.95; Cl171 1.72 8.42 17.82; Cl172 1.68 11.71 18.19", "saddle 2": "Al115 0.87 9.84 13.87; Al122 2.74 7.73 14.37; Al123 -1.75 9.28 14.36; O128 -0.08 8.86 15.33; O137 0.65 11.27 15.31; O141 2.46 9.30 15.55; Al151 3.85 10.51 16.08; Al152 0.12 7.14 16.01; Al154 -0.84 12.10 16.07; H158 2.53 8.46 16.68; Cl164 -0.89 6.69 17.86; Al169 0.92 9.94 16.59; Cl170 -0.89 10.27 17.81; Cl171 1.87 7.95 17.84; Cl172 2.27 11.10 17.85", "the path's end": "Al115 0.93 9.82 13.89; Al122 2.75 7.77 14.38; Al123 -1.76 9.30 14.32; O128 -0.17 8.87 15.25; O137 0.65 11.28 15.36; O141 2.30 9.33 15.35; Al151 3.76 10.42 16.05; Al152 0.16 7.19 15.82; Al154 -0.80 12.11 16.11; H158 3.08 6.71 19.93; Cl164 0.54 7.60 17.86; Al169 0.86 9.80 16.54; Cl170 -0.99 10.44 17.76; Cl171 2.48 7.39 20.83; Cl172 2.31 10.47 17.98"}, "notes_on_the_results": {"doubts": ["The path's start lies 1.23 eV above the adsorbed complex. No path up to it was converged, so a higher saddle may lie there. Or a much easier way may start from that complex."]}, "run_times": ["search for the step's paths with the learned potential PET-MAD and D3(BJ) (172 atoms): 7,194 s on 16 vCPUs (Intel Xeon).", "first guesses at the step's saddles with the learned potential PET-MAD and D3(BJ) (172 atoms): 448 s on 16 vCPUs (Intel Xeon).", "searches for saddles and their ends with a learned potential, and not DFT, 3 runs (172 atoms): 24 to 639 s each on one shared H100.", "turning groups about their bonds, with no energies: 4 s on 4 vCPUs (AMD EPYC).", "relaxations with a learned potential, and not DFT, 2 runs (170 to 172 atoms): 38 to 48 s each on one shared H100.", "checks of the proposed structures with the learned potential PET-MAD and D3(BJ), 2 runs (172 atoms): 51 to 796 s each on 8 vCPUs (AMD EPYC, Intel Xeon).", "r²SCAN+rVV10 relaxation in VASP, with the learned potential PET-MAD choosing the steps, 9 runs (168 to 172 atoms): 358 to 1,315 s each on 32 vCPUs (AMD EPYC, Intel Xeon).", "r²SCAN+rVV10 single point in VASP, after a rough start in RPBE, 14 runs (168 to 172 atoms): 300 to 534 s each on 32 vCPUs (AMD EPYC, Intel Xeon).", "r²SCAN+rVV10 relaxation of a molecule in VASP, with the learned potential PET-MAD choosing the steps, 2 runs (2 to 4 atoms): 50 to 78 s each on 8 vCPUs (AMD EPYC, Intel Xeon).", "r²SCAN+rVV10 single point of a molecule in VASP, after a rough start in RPBE, 2 runs (2 to 4 atoms): 93 to 102 s each on 8 vCPUs (AMD EPYC).", "r²SCAN+rVV10 search for saddles and their ends in VASP, with the learned potential PET-MAD choosing the steps (172 atoms): 19,117 s on 32 vCPUs (Intel Xeon).", "search for the lowest product with the learned potential PET-MAD and D3(BJ) (172 atoms): 448 s on 16 vCPUs (Intel Xeon).", "rev-vdW-DF2 single point of a molecule in VASP, after a rough start in RPBE, 2 runs (2 to 4 atoms): 28 to 40 s each on 8 vCPUs (AMD EPYC, Intel Xeon).", "RPBE single point of a molecule in VASP, after a rough start in RPBE, 2 runs (2 to 4 atoms): 15 to 21 s each on 8 vCPUs (AMD EPYC, Intel Xeon).", "HSE06-D3(BJ) single point of a molecule in VASP, after a rough start in RPBE, 2 runs (2 to 4 atoms): 27 to 35 s each on 8 vCPUs (AMD EPYC).", "rev-vdW-DF2 single point in VASP, after a rough start in RPBE, 6 runs (168 to 172 atoms): 275 to 475 s each on 16 vCPUs (AMD EPYC, Intel Xeon).", "RPBE single point in VASP, after a rough start in RPBE, 6 runs (168 to 172 atoms): 219 to 423 s each on 16 vCPUs (AMD EPYC, Intel Xeon).", "HSE06-D3(BJ) single point in VASP, after a rough start in RPBE, 6 runs (168 to 172 atoms): 645 to 1,614 s each on 32 vCPUs (AMD EPYC, Intel Xeon).", "r²SCAN+rVV10 force constants by finite differences in VASP, 6 runs (168 to 172 atoms): 7,884 to 14,510 s each on 32 vCPUs (AMD EPYC, Intel Xeon).", "r²SCAN+rVV10 force constants by finite differences in VASP, 2 runs (2 to 4 atoms): 295 to 658 s each on 8 vCPUs (AMD EPYC, Intel Xeon)."]}